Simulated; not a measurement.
{"formula": "CH6MnN10", "space_group": "P2_1/c", "property": "band gap", "method": {"name": "HSE06, without phonons or spin–orbit coupling", "program": "dft"}, "notes": ["HSE06's band edges were sought on its k-mesh, at points where the ground state's bands lie at or near their edges, and where its own levels pointed to a narrower gap. So a place that symmetry doesn't fix is usually taken from those bands, and is only rough.", "Excitations within a partly filled d shell can absorb light far below this gap.", "Coordinates of k are in the reciprocal axes of the conventional cell.", "The remaining notes are on the crystal's structure and ground state.", "r²SCAN makes azides too stable beside N₂. So an azide can seem stable though the real one would release energy by giving off N₂.", "r²SCAN+rVV10 can choose the wrong magnetic order, or give one to a crystal that really has none."], "caution": "The crystal's structure or ground state is in some doubt; see the notes after the results.", "values": {"band_gap_eV": 4.05, "gap_type": "indirect", "valence_top_at": "near k = (0.04, 0.3, −0.44)", "conduction_bottom_at": "Γ", "least_direct_gap_eV": 4.15, "least_direct_gap_at": "Γ"}, "structure": {"cell": {"a": 8.789, "b": 7.275, "c": 12.279, "beta": 103.11}, "sites": [["Mn", "4e", 0.2286, 0.2438, 0.1775], ["C", "4e", 0.3045, 0.7146, 0.9491], ["N", "4e", 0.0205, 0.0894, 0.1918], ["N", "4e", 0.0266, 0.54, 0.2312], ["N", "4e", 0.0746, 0.0134, 0.655], ["N", "4e", 0.1626, 0.197, 0.0007], ["N", "4e", 0.1916, 0.7373, 0.5179], ["N", "4e", 0.23, 0.21, 0.9288], ["N", "4e", 0.2978, 0.2208, 0.857], ["N", "4e", 0.3673, 0.5049, 0.692], ["N", "4e", 0.4202, 0.0802, 0.6615], ["N", "4e", 0.4743, 0.543, 0.7651], ["H", "4e", 0.0975, 0.6687, 0.4706], ["H", "4e", 0.1495, 0.6491, 0.0522], ["H", "4e", 0.2454, 0.6532, 0.5835], ["H", "4e", 0.2476, 0.6243, 0.8815], ["H", "4e", 0.3424, 0.6595, 0.4152], ["H", "4e", 0.4041, 0.6459, 0.0019]], "relaxed_in": "r²SCAN+rVV10", "starting_structure": "a measured one from the Crystallography Open Database"}, "ground_state": {"method": "r²SCAN+rVV10", "program": "dft", "energy_above_hull_meV_per_atom": 301, "band_gap_eV": 2.68, "magnetic_order": "antiferromagnetic"}, "notes_on_the_results": {"notes": ["The remaining notes are on the crystal's structure and ground state.", "Its volume ends 7% smaller than in the measured structure from which it began."], "on_the_method": {"known_error": "We have no test on such salts of divalent manganese, and in our tests on ten ionic halides without moments, to which it gave 4 to 6 eV, HSE06 was 1.1 to 2.6 eV narrower than the measured band gap."}}, "run_times": {"this_property": ["HSE06 single point with band energies (72 atoms, 12 k-points, bands at 9 k-points, spin-polarised): 85 s on 32 vCPUs (AMD EPYC)."]}}